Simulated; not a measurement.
{"material": "amorphous SiO₂/largely crystalline HfO₂ with an oxide layer of 50% C and 50% Ca", "family": "dipole layers between amorphous silica and largely crystalline hafnia", "design": {"dopant": "C", "codopant": "Ca", "share": 50}, "added_cations_1e14_per_cm2": {"C": 3.63, "Ca": 3.63}, "method": "Learned potentials made this structure. NEP89 quenched the two films, and PET-MAD relaxed them, and then, with every mass set to 25 u, melted the middle of the stack at 5000 K, held it at 3200 K for 4.5 ps, cooled it to 1400 K in 9 ps and then to 100 K, and relaxed it. r²SCAN at 500 eV (PAW, Γ point, dipole correction) then relaxed it for up to 12 steps, towards 0.12 eV/Å. Atoms tagged 0 stayed where the potentials put them, and those tagged 2 moved as one body. The undoped stacks' and crystalline oxides' values were calculated beforehand in the DFT code, with the same PAW files. A threshold shift is the vacuum step of a blank, which is the same stack with a layer of HfO₂, less this stack's. In trials with C alone, no chain of bonds joined the silica to the hafnia in 12 of 16 cells. The shift of such a cell is that of two separate faces with the oxide between them, and not of a bonded gate stack. About half of the carbon was free CO₂.", "check_against_measurements": "This method missed its check: for six elements, differences between mean shifts were 0.32 V off, where 0.25 was allowed and predicting no change gives 0.44. That supports a large change's direction, and not its size. The other quantities are unchecked. No measured shift was compared for C. No measured shift was compared for Ca.", "limits": "There is no silicon channel, gate metal or fixed charge, and the layer was put at the interface by hand. The potentials have no explicit long-range electrostatics. PET-MAD's energies favour large dipoles more than r²SCAN's do, so it probably exaggerates differences between layers. The slab's free faces can set its gap. The melt's height is fixed by an assumed volume for each oxide, which the added thickness mostly repeats.", "note": "This is one small glass. Its step scatters from glass to glass by 0.6 to 1.2 V, depending on the layer, so only the mean of many is a prediction. A state's shares are as the DFT code divides it among the atoms, and another division would give other shares.", "zero_of_the_shifts": "The blank only adds HfO₂ to HfO₂, which should shift nothing, yet its vacuum step lies 0.26 ± 0.05 V from that of the stack with no layer, for an unknown cause. So the zero of these shifts is unsure by about that much, and those from the blank were mostly more negative than the measured ones.", "threshold_shift_of_all_cells_V": {"mean": -0.777, "standard_error": 0.092, "cells": 124, "mean_from_the_stack_with_no_layer": -0.517}, "r2SCAN": {"vacuum_step_hafnia_less_silica_eV": -0.181, "slab_gap_eV": 3.74, "highest_filled_state_shares": {"O": 0.94, "Si": 0.0, "Hf": 0.01, "Ca": 0.02, "C": 0.03}, "lowest_empty_state_shares": {"O": 0.44, "Si": 0.04, "Hf": 0.0, "Ca": 0.05, "C": 0.46}, "threshold_shift_V": -1.521, "largest_force_left_eV_per_angstrom": 0.174, "dopants": {"C": {"effective_coordination_number": 2.87, "oxygen_bond_angstrom": 1.279, "share_of_its_oxygens_on_Si": 0.25, "share_of_its_oxygens_on_Hf": 0.25}, "Ca": {"effective_coordination_number": 5.63, "oxygen_bond_angstrom": 2.405, "share_of_its_oxygens_on_Si": 0.37, "share_of_its_oxygens_on_Hf": 0.37}}, "Si_O_Si_bridges": 45, "oxygens_on_one_Si": 6, "O_O_bonds": 0}, "structure_from_the_learned_potentials": {"cell_angstrom": [10.5, 10.5, 29.0], "elements": "O O O O O Si Si Si Si O Si Si O O O O O O O O Si Si O O Si Si O O O O Si O O Si Si O O Si O O Si Si Si Si O Si O O O O O O Si Si O O O Si O O O O O Si O O O O O Si O O Hf O Hf Hf Hf Hf O O O O O O O O O O O Hf O O O O O O O O O O O O O O Hf Hf Hf O O O O O Hf Hf Hf O O O O O Hf Hf Hf Hf Hf Hf O Hf O Hf Hf O O O O O Hf Hf O O Hf O O O Ca C O Ca O C O C O O O Ca O O Ca O O C O O", "tags": "01101001111001001110010101100011110000111111101110000111000000000011100122111121112121122122212112121221121221212121121212212222112211112122211211111111111111111111", "positions_angstrom": [[1.5, 6.109, 8.407], [9.325, 9.576, 11.751], [1.487, 9.634, 13.155], [9.453, 1.032, 5.08], [0.167, 7.442, 12.37], [4.208, 8.184, 6.086], [9.647, 2.476, 5.875], [9.545, 7.987, 11.323], [1.581, 8.1, 12.955], [3.87, 9.25, 10.442], [7.379, 4.062, 9.367], [3.072, 6.487, 8.274], [7.533, 4.379, 7.777], [10.052, 4.68, 12.165], [8.498, 3.562, 5.462], [2.8, 2.696, 7.4], [2.239, 1.406, 9.73], [0.843, 3.528, 10.201], [5.482, 7.331, 11.45], [9.347, 2.106, 7.438], [7.524, 4.675, 6.19], [10.003, 4.379, 10.615], [7.769, 8.031, 7.519], [5.913, 3.502, 14.811], [6.704, 9.218, 7.549], [0.063, 6.778, 8.763], [8.145, 7.163, 11.532], [3.265, 4.152, 5.315], [8.193, 6.123, 5.806], [9.105, 8.671, 5.279], [1.444, 2.211, 10.873], [2.625, 2.702, 11.978], [9.333, 0.48, 9.528], [6.593, 1.86, 11.078], [9.963, 10.041, 5.592], [0.976, 9.902, 5.072], [5.645, 8.907, 6.364], [2.952, 1.328, 8.264], [5.695, 0.545, 10.849], [0.251, 1.328, 11.579], [6.736, 6.294, 11.468], [3.971, 7.705, 10.974], [9.366, 0.575, 11.104], [5.713, 3.927, 13.303], [9.82, 5.584, 9.529], [2.338, 2.895, 5.843], [8.056, 1.347, 11.61], [3.606, 6.678, 9.783], [6.786, 5.386, 10.115], [3.351, 7.867, 7.439], [0.69, 3.065, 5.711], [9.98, 10.101, 7.214], [4.397, 5.188, 5.953], [4.956, 10.207, 9.694], [5.954, 9.159, 8.976], [6.461, 5.28, 12.742], [5.934, 4.643, 5.75], [2.359, 10.478, 5.688], [3.961, 5.355, 7.522], [3.424, 9.337, 5.266], [2.252, 0.192, 7.32], [2.692, 1.472, 5.093], [4.458, 0.77, 8.528], [8.807, 7.499, 6.412], [10.143, 7.243, 7.276], [4.354, 6.725, 5.339], [10.25, 7.996, 9.834], [8.712, 3.526, 10.124], [6.462, 2.744, 9.703], [9.003, 0.622, 7.996], [7.481, 0.161, 7.566], [2.876, 7.502, 12.169], [3.943, 5.042, 23.499], [5.093, 3.291, 23.924], [8.206, 8.613, 19.81], [5.569, 3.389, 18.707], [0.23, 6.973, 18.505], [0.296, 10.341, 18.67], [10.343, 3.301, 23.928], [1.568, 10.352, 20.262], [4.075, 6.803, 20.036], [1.516, 3.27, 20.271], [2.651, 3.299, 23.874], [6.128, 10.361, 16.335], [5.414, 5.043, 22.11], [9.301, 3.298, 20.023], [9.311, 6.889, 20.017], [5.412, 8.544, 22.107], [10.34, 10.3, 23.922], [5.627, 10.193, 18.364], [7.898, 10.298, 23.873], [7.94, 8.548, 21.916], [5.414, 1.546, 22.105], [6.85, 8.511, 18.345], [2.648, 10.296, 23.87], [9.35, 10.353, 20.102], [9.809, 5.116, 18.343], [2.692, 1.551, 21.915], [7.984, 10.351, 15.112], [2.69, 8.55, 21.91], [0.891, 1.41, 15.5], [5.09, 10.295, 23.92], [5.088, 6.793, 23.922], [6.854, 1.756, 18.188], [5.569, 6.796, 18.666], [1.278, 10.301, 22.397], [2.979, 1.603, 19.758], [7.941, 5.047, 21.918], [10.339, 6.797, 23.924], [4.443, 5.072, 18.22], [7.896, 6.801, 23.873], [6.903, 8.405, 15.476], [6.532, 3.295, 22.398], [8.183, 1.579, 19.759], [1.282, 3.301, 22.399], [4.405, 8.486, 18.178], [6.793, 6.798, 20.281], [7.943, 1.55, 21.917], [6.79, 10.362, 20.13], [7.9, 3.298, 23.875], [2.942, 5.013, 19.736], [3.941, 8.544, 23.496], [9.191, 8.548, 23.501], [8.281, 5.096, 19.804], [6.528, 6.794, 22.398], [9.194, 5.047, 23.502], [2.647, 6.8, 23.866], [3.946, 1.544, 23.498], [1.539, 6.692, 20.083], [0.277, 3.299, 18.581], [6.529, 10.296, 22.398], [0.162, 8.55, 22.111], [4.084, 10.381, 19.775], [6.808, 3.286, 20.296], [1.59, 8.645, 18.322], [4.107, 3.323, 20.128], [9.195, 1.55, 23.502], [3.001, 8.578, 19.729], [0.164, 1.553, 22.111], [2.692, 5.045, 21.913], [1.277, 6.799, 22.395], [9.606, 8.665, 18.252], [0.467, 8.798, 15.629], [0.162, 5.049, 22.109], [2.69, 2.803, 16.523], [0.828, 7.629, 15.52], [1.915, 4.482, 18.096], [0.187, 5.013, 14.17], [6.042, 2.695, 12.318], [7.028, 9.601, 15.611], [4.277, 1.894, 18.002], [2.904, 3.504, 12.989], [6.913, 5.062, 18.333], [9.441, 2.323, 14.907], [1.62, 1.547, 18.244], [10.176, 10.406, 14.189], [0.336, 3.416, 16.262], [0.56, 6.682, 16.347], [7.259, 1.907, 15.813], [1.518, 7.182, 14.433], [9.608, 1.524, 18.192], [0.036, 2.35, 15.56], [4.031, 4.142, 12.942], [2.122, 3.654, 13.953]]}, "structure_after_r2SCAN": {"cell_angstrom": [10.5, 10.5, 29.0], "elements": "O O O O O Si Si Si Si O Si Si O O O O O O O O Si Si O O Si Si O O O O Si O O Si Si O O Si O O Si Si Si Si O Si O O O O O O Si Si O O O Si O O O O O Si O O O O O Si O O Hf O Hf Hf Hf Hf O O O O O O O O O O O Hf O O O O O O O O O O O O O O Hf Hf Hf O O O O O Hf Hf Hf O O O O O Hf Hf Hf Hf Hf Hf O Hf O Hf Hf O O O O O Hf Hf O O Hf O O O Ca C O Ca O C O C O O O Ca O O Ca O O C O O", "tags": "01101001111001001110010101100011110000111111101110000111000000000011100122111121112121122122212112121221121221212121121212212222112211112122211211111111111111111111", "positions_angstrom": [[1.5, 6.109, 8.407], [9.382, 9.632, 11.721], [1.634, 9.877, 12.653], [9.453, 1.032, 5.08], [0.284, 7.571, 12.413], [4.208, 8.184, 6.086], [9.647, 2.476, 5.875], [9.632, 8.049, 11.348], [1.758, 8.341, 12.738], [3.893, 9.275, 10.371], [7.383, 4.12, 9.379], [3.072, 6.487, 8.274], [7.533, 4.379, 7.777], [10.091, 4.865, 12.05], [8.498, 3.562, 5.462], [2.8, 2.696, 7.4], [2.185, 1.403, 9.692], [0.828, 3.584, 10.102], [5.582, 7.434, 11.373], [9.347, 2.106, 7.438], [7.524, 4.675, 6.19], [9.998, 4.439, 10.543], [7.769, 8.031, 7.519], [5.46, 3.788, 14.728], [6.704, 9.218, 7.549], [0.069, 6.789, 8.753], [8.237, 7.232, 11.542], [3.265, 4.152, 5.315], [8.193, 6.123, 5.806], [9.105, 8.671, 5.279], [1.408, 2.271, 10.797], [2.591, 2.763, 11.867], [9.364, 0.474, 9.506], [6.574, 1.939, 11.14], [9.963, 10.041, 5.592], [0.976, 9.902, 5.072], [5.645, 8.907, 6.364], [2.952, 1.328, 8.264], [5.626, 0.657, 10.885], [0.191, 1.453, 11.54], [6.824, 6.394, 11.432], [4.07, 7.738, 10.88], [9.354, 0.615, 11.07], [5.622, 4.106, 13.182], [9.754, 5.586, 9.405], [2.338, 2.895, 5.843], [8.029, 1.344, 11.552], [3.701, 6.666, 9.737], [6.869, 5.498, 10.074], [3.351, 7.867, 7.439], [0.69, 3.065, 5.711], [9.98, 10.101, 7.214], [4.397, 5.188, 5.953], [4.988, 10.26, 9.707], [6.008, 9.214, 9.005], [6.518, 5.381, 12.69], [5.934, 4.643, 5.75], [2.359, 10.478, 5.688], [3.961, 5.355, 7.522], [3.424, 9.337, 5.266], [2.252, 0.192, 7.32], [2.692, 1.472, 5.093], [4.458, 0.77, 8.528], [8.807, 7.499, 6.412], [10.143, 7.243, 7.276], [4.354, 6.725, 5.339], [10.334, 7.98, 9.86], [8.706, 3.543, 10.122], [6.396, 2.874, 9.804], [9.003, 0.622, 7.996], [7.481, 0.161, 7.566], [2.961, 7.527, 12.031], [4.252, 5.561, 22.921], [5.402, 3.81, 23.346], [8.474, 9.134, 19.237], [5.899, 3.885, 18.099], [0.492, 7.469, 18.066], [0.6, 10.835, 18.131], [10.652, 3.82, 23.35], [1.875, 10.872, 19.693], [4.387, 7.292, 19.439], [1.84, 3.787, 19.693], [2.96, 3.818, 23.296], [6.32, 10.767, 15.757], [5.723, 5.561, 21.532], [9.612, 3.787, 19.457], [9.584, 7.397, 19.51], [5.722, 9.063, 21.529], [10.649, 10.819, 23.345], [5.864, 10.723, 17.823], [8.207, 10.817, 23.295], [8.249, 9.067, 21.338], [5.723, 2.064, 21.527], [7.133, 9.034, 17.763], [2.957, 10.815, 23.292], [9.648, 10.868, 19.551], [10.117, 5.612, 17.835], [3.001, 2.07, 21.337], [8.218, 10.66, 14.62], [3.0, 9.068, 21.333], [1.261, 1.922, 14.935], [5.399, 10.814, 23.342], [5.397, 7.312, 23.344], [7.212, 2.272, 17.559], [5.872, 7.306, 18.063], [1.588, 10.82, 21.819], [3.297, 2.085, 19.203], [8.25, 5.566, 21.34], [10.648, 7.316, 23.346], [4.759, 5.56, 17.63], [8.205, 7.32, 23.295], [6.983, 8.782, 14.875], [6.841, 3.814, 21.82], [8.501, 2.084, 19.175], [1.591, 3.82, 21.821], [4.684, 9.006, 17.615], [7.083, 7.306, 19.686], [8.252, 2.069, 21.339], [7.086, 10.894, 19.545], [8.209, 3.817, 23.297], [3.263, 5.504, 19.152], [4.25, 9.063, 22.918], [9.5, 9.066, 22.923], [8.571, 5.584, 19.234], [6.837, 7.313, 21.821], [9.503, 5.566, 22.924], [2.956, 7.318, 23.288], [4.255, 2.063, 22.921], [1.857, 7.184, 19.562], [0.599, 3.791, 18.022], [6.838, 10.815, 21.82], [0.472, 9.068, 21.533], [4.383, 10.85, 19.275], [7.115, 3.806, 19.694], [1.877, 9.112, 17.799], [4.426, 3.817, 19.51], [9.504, 2.069, 22.924], [3.308, 9.058, 19.175], [0.473, 2.072, 21.533], [3.001, 5.563, 21.335], [1.586, 7.317, 21.817], [9.89, 9.171, 17.737], [0.785, 9.312, 15.316], [0.471, 5.568, 21.531], [3.128, 3.329, 15.978], [1.07, 8.121, 15.22], [2.227, 4.995, 17.503], [0.361, 5.529, 13.968], [6.226, 2.749, 12.495], [7.196, 9.962, 15.056], [4.651, 2.261, 17.49], [2.965, 3.765, 12.628], [7.239, 5.568, 17.727], [9.666, 2.586, 14.544], [1.964, 2.058, 17.673], [10.459, 10.81, 13.882], [0.563, 3.871, 15.732], [0.591, 7.167, 15.927], [7.414, 2.223, 15.241], [1.904, 7.657, 14.275], [9.947, 2.008, 17.636], [0.313, 2.764, 15.074], [4.14, 4.255, 12.35], [2.284, 4.194, 13.561]]}, "run_times": ["melt and quench of 2 cells with the learned potential PET-MAD, 64 runs (164 atoms): 2,156 to 4,932 s each on 4 vCPUs (AMD EPYC, Intel Xeon).", "r²SCAN relaxation, 125 runs (164 atoms): 141 to 1,114 s each on 16 vCPUs (AMD EPYC, Intel Xeon).", "HSE06 single point, 4 runs (164 atoms): 451 to 696 s each on 16 vCPUs (AMD EPYC)."]}